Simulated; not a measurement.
{"formula": "BaNiO3", "space_group": "P6_3/mmc", "property": "surface energy and band edges", "of": {"face": "(2 0 -2 1)", "termination": "half a plane of Ni, with O at 0.74 Å beneath it as cut"}, "method": {"name": "r²SCAN+U (U = 2.4 eV on Ni) on a slab", "program": "dft", "known_error": "We haven't tested such a face's values against measurement."}, "notes": ["The slab has no spin, so any moment that Ni would take up at the face is left out.", "The surface stress is rough: in our test on one face of a metal, it went from 0.8 to 1.9 N/m with the mesh and the thickness.", "The cut leaves half of one plane on each side, and a face that ends in a whole plane can have very different values.", "The cut breaks 23.1 Ba–O (2.83 to 3.01 Å) and 8.2 Ni–O (1.87 Å) bonds per nm², for the two new faces together.", "With a U, the d or f electrons at a face may have several states, and no other was sought.", "The remaining notes are on the crystal's structure and ground state.", "In a compound of low-spin Fe, Co or Ni without moments, the gap in r²SCAN+U can be too wide as well as too narrow."], "caution": "Some of these results are doubtful; see the notes after them.", "values": {"surface_energy_J_per_m2": 1.43, "ionisation_energy_eV": null, "electron_affinity_eV": null, "work_function_eV": 5.35, "tensile_surface_stress_averaged_over_directions_N_per_m": 1.0, "outer_atoms_move_out_from_slab_middle_A": {"Ni": -0.27}}, "structure": {"cell": {"a": 5.65, "c": 4.779}, "sites": [["Ba", "2c", "1/3", "2/3", 0.25], ["Ni", "2a", 0, 0, 0], ["O", "6h", 0.8531, 0.7062, 0.25]], "relaxed_in": "r²SCAN+U (U = 2.4 eV on Ni)", "starting_structure": "a calculated one from the Materials Project", "slab": {"atoms": 100, "thickness_A": 10.9, "surface_cell": {"a": 11.1, "b": 11.3, "gamma": 104.7}}}, "ground_state": {"method": "r²SCAN+U", "program": "dft", "energy_above_hull_meV_per_atom": 0, "magnetic_order": "none"}, "notes_on_the_results": {"notes": ["Relaxing moves O atoms by up to 1.1 Å, so the values are of a face that has rearranged, and may no longer end as it was cut.", "The face has states of its own at the Fermi level. Moments or a larger reconstruction could open a gap and lower the energy.", "A thicker slab gave no result, so no band edges are given, and its other values are from one thin slab alone. A run needed more time or memory than it was given.", "The slab is bare and stoichiometric. A learned potential (PET-OMat) chose its cut and starting positions, from which r²SCAN+U relaxed it. A reconstruction may have been missed.", "Another cut of this face, which the learned potential puts about as low or lower, wasn't calculated to the end or failed a check.", "The remaining notes are on the crystal's structure and ground state.", "The crystal's relaxation began in space group P6_3mc with 10 atoms in the primitive cell, and ended within 0.03 Å of the higher symmetry of space group P6_3/mmc."]}, "run_times": {"this_property": ["The learned potential PET-OMat, first guess at the structure, which DFT may not use (10 atoms): 10 s on 4 vCPUs (Intel Xeon).", "The learned potential PET-OMat, screening and relaxations of candidate slabs, 3 runs (at most 128 atoms): from 71 s (1 face) to 4.3 min (12 faces) on 16 vCPUs (Intel Xeon), summing to 7.3 min.", "r²SCAN+U relaxation in a fixed cell, 4 runs (cell with vacuum): from 1.8 min (30 atoms, 12 k-points, 5 steps) to 5.5 min (60 atoms, 8 k-points, 5 steps) on 16 vCPUs (AMD EPYC), summing to 13 min.", "r²SCAN+U relaxation in a fixed cell, 2 runs (100 atoms, cell with vacuum): 64 min (16 k-points, 5 steps) and 2.4 h (4 k-points, 10 steps) on 32 vCPUs (AMD EPYC).", "r²SCAN+U single point, 6 runs: from 8 s (10 atoms, 135 k-points) to 88 s (40 atoms, 6 k-points, cell with vacuum) on 4 vCPUs (AMD EPYC), summing to 4.0 min.", "r²SCAN+U single point, 6 runs: from 58 s (50 atoms, 20 k-points, cell with vacuum) to 5.7 min (80 atoms, 8 k-points, cell with vacuum) on 16 vCPUs, summing to 15 min.", "r²SCAN+U single point, 2 runs (cell with vacuum): 29 min (100 atoms, 25 k-points) and 37 min (80 atoms, 50 k-points) on 32 vCPUs (Intel Xeon).", "r²SCAN+U single point with band energies, 2 runs (cell with vacuum): 2.4 min (50 atoms, 20 k-points, bands at 28 k-points) and 3.1 min (60 atoms, 15 k-points, bands at 18 k-points) on 16 vCPUs (AMD EPYC).", "r²SCAN+U single point with band energies (10 atoms, 80 k-points, bands at 1 k-point): 4 s on 4 vCPUs (AMD EPYC).", "HSE06 single point with band energies (10 atoms, 80 k-points, bands at 2 k-points): 39 s on 16 vCPUs (AMD EPYC).", "HSE06 single point, 2 runs (cell with vacuum): 1.9 min (30 atoms, 9 k-points) and 21 min (40 atoms, 6 k-points) on 16 vCPUs (AMD EPYC).", "r²SCAN+U relaxation in a fixed cell, with its SCF unconverged (100 atoms, 4 k-points, cell with vacuum): 13 min on 16 vCPUs (AMD EPYC).", "r²SCAN+U relaxation in a fixed cell, unfinished (160 atoms, 16 k-points, cell with vacuum): 45 s on 32 vCPUs (AMD EPYC).", "Together these used 167 vCPU-hours.", "These runs were for 4 cuts of its faces together."]}}